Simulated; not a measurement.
{"material": "amorphous SiO₂/largely crystalline HfO₂ with an oxide layer of 75% Ti and 25% Ta", "family": "dipole layers between amorphous silica and largely crystalline hafnia", "design": {"dopant": "Ti", "codopant": "Ta", "share": 25}, "added_cations_1e14_per_cm2": {"Ta": 1.81, "Ti": 5.44}, "method": "Learned potentials made this structure. NEP89 quenched the two films, and PET-MAD relaxed them, and then, with every mass set to 25 u, melted the middle of the stack at 5000 K, held it at 3200 K for 4.5 ps, cooled it to 1400 K in 9 ps and then to 100 K, and relaxed it. r²SCAN at 500 eV (PAW, Γ point, dipole correction) then relaxed it for up to 12 steps, towards 0.12 eV/Å. Atoms tagged 0 stayed where the potentials put them, and those tagged 2 moved as one body. The undoped stacks' and crystalline oxides' values were calculated beforehand in the DFT code, with the same PAW files. A threshold shift is the vacuum step of a blank, which is the same stack with a layer of HfO₂, less this stack's.", "check_against_measurements": "This method missed its check: for six elements, differences between mean shifts were 0.32 V off, where 0.25 was allowed and predicting no change gives 0.44. That supports a large change's direction, and not its size. The other quantities are unchecked. Measured with Ti alone, in other stacks: about +0.25 V for 1 nm of its oxide (Maeng et al., Applied Physics Letters 96, 082905, 2010).", "limits": "There is no silicon channel, gate metal or fixed charge, and the layer was put at the interface by hand. The potentials have no explicit long-range electrostatics. PET-MAD's energies favour large dipoles more than r²SCAN's do, so it probably exaggerates differences between layers. The slab's free faces can set its gap. The melt's height is fixed by an assumed volume for each oxide, which the added thickness mostly repeats.", "note": "This is one small glass. Its step scatters from glass to glass by 0.6 to 1.2 V, depending on the layer, so only the mean of many is a prediction. A state's shares are as the DFT code divides it among the atoms, and another division would give other shares.", "zero_of_the_shifts": "The blank only adds HfO₂ to HfO₂, which should shift nothing, yet its vacuum step lies 0.26 ± 0.05 V from that of the stack with no layer, for an unknown cause. So the zero of these shifts is unsure by about that much, and those from the blank were mostly more negative than the measured ones.", "threshold_shift_of_all_cells_V": {"mean": -0.002, "standard_error": 0.066, "cells": 128, "mean_from_the_stack_with_no_layer": 0.263}, "r2SCAN": {"vacuum_step_hafnia_less_silica_eV": -1.638, "slab_gap_eV": 3.386, "highest_filled_state_shares": {"O": 0.94, "Si": 0.0, "Hf": 0.04, "Ti": 0.02, "Ta": 0.0}, "lowest_empty_state_shares": {"O": 0.19, "Si": 0.0, "Hf": 0.04, "Ti": 0.75, "Ta": 0.01}, "threshold_shift_V": 0.287, "largest_force_left_eV_per_angstrom": 0.082, "dopants": {"Ta": {"effective_coordination_number": 4.8, "oxygen_bond_angstrom": 1.936, "share_of_its_oxygens_on_Si": 0.11, "share_of_its_oxygens_on_Hf": 0.56}, "Ti": {"effective_coordination_number": 3.89, "oxygen_bond_angstrom": 1.833, "share_of_its_oxygens_on_Si": 0.21, "share_of_its_oxygens_on_Hf": 0.67}}, "Si_O_Si_bridges": 44, "oxygens_on_one_Si": 8, "O_O_bonds": 0}, "structure_from_the_learned_potentials": {"cell_angstrom": [10.5, 10.5, 29.0], "elements": "O O O O Si O O Si O Si O Si O O O O O Si Si O O Si Si Si O Si O O O Si O O O Si Si O O O Si O Si O O Si O Si O O Si O O O O O Si O O O O O O Si O Si Si O O O Si O O Si O O Hf O O O O O Hf O Hf Hf O O O Hf Hf O Hf Hf O O Hf Hf O O O O O O O O O Hf O O Hf Hf O O O O O O O Hf O O O Hf Hf Hf O Hf Hf O O O Hf O O O Hf O O O Hf O Hf O Hf O Ti Ti Ta O O O O O O Ti Ti Ti O Ti O O Ta O O O O O O O O", "tags": "1110101011001110101010100111111101010000011100000000000110011100111100011122121222121121222221111111221212212122121121211121112222122112211121221111111111111111111111111", "positions_angstrom": [[2.652, 4.954, 11.359], [7.644, 7.945, 9.885], [9.366, 0.351, 11.307], [5.884, 2.443, 5.518], [10.366, 2.789, 13.32], [0.564, 1.267, 5.433], [7.023, 1.34, 12.013], [8.22, 1.629, 8.318], [9.053, 5.945, 9.051], [3.96, 5.378, 10.475], [4.979, 0.571, 7.283], [3.121, 4.092, 7.701], [6.305, 9.337, 11.644], [0.245, 9.267, 9.652], [6.01, 4.623, 13.85], [8.508, 2.124, 5.278], [8.699, 8.288, 12.331], [9.2, 8.319, 5.895], [1.331, 8.253, 9.022], [8.0, 7.351, 5.289], [5.564, 0.792, 9.917], [5.835, 0.018, 8.536], [7.309, 8.074, 11.496], [1.862, 1.843, 8.795], [3.276, 1.653, 5.649], [4.207, 7.957, 9.021], [8.318, 2.157, 9.829], [3.504, 4.926, 9.006], [0.504, 4.241, 10.043], [10.308, 5.714, 10.036], [9.099, 2.876, 12.292], [0.973, 6.79, 9.623], [7.012, 6.582, 7.566], [5.589, 5.607, 12.657], [3.934, 6.487, 6.188], [2.836, 8.726, 9.433], [9.583, 1.3, 7.515], [5.411, 6.386, 5.493], [4.66, 1.943, 6.468], [0.157, 7.94, 5.246], [6.974, 6.236, 5.965], [1.48, 10.457, 11.647], [2.614, 2.539, 10.13], [8.46, 1.704, 11.379], [1.915, 0.639, 7.703], [9.534, 1.0, 5.911], [1.792, 3.168, 7.833], [2.84, 7.321, 5.328], [8.152, 7.243, 8.526], [7.395, 0.229, 8.13], [2.162, 9.77, 5.442], [4.149, 7.168, 7.629], [7.429, 4.682, 5.646], [3.195, 5.057, 6.413], [1.643, 8.293, 5.825], [4.454, 0.7, 12.217], [4.408, 6.933, 10.259], [9.048, 9.944, 5.644], [7.467, 2.858, 7.56], [6.685, 6.732, 12.179], [5.216, 4.76, 11.291], [5.837, 0.389, 11.474], [4.41, 3.12, 7.557], [1.981, 0.748, 6.058], [1.719, 3.671, 10.984], [0.552, 1.376, 9.644], [5.421, 8.989, 8.799], [1.184, 3.105, 12.406], [7.337, 3.072, 5.952], [9.196, 7.953, 7.498], [1.437, 8.235, 7.422], [0.284, 0.09, 10.584], [4.232, 6.333, 13.186], [0.653, 5.636, 19.386], [2.275, 0.512, 23.326], [0.523, 6.91, 23.75], [10.422, 1.256, 13.805], [2.279, 9.758, 21.742], [5.256, 9.125, 17.786], [5.776, 9.766, 21.738], [9.274, 0.513, 23.324], [5.776, 7.239, 21.939], [9.528, 9.754, 19.611], [5.775, 0.516, 23.323], [5.838, 3.675, 17.996], [10.494, 1.151, 16.618], [5.775, 1.989, 21.933], [7.677, 7.339, 18.286], [7.526, 8.352, 22.222], [7.526, 4.47, 23.695], [5.775, 5.765, 23.327], [0.527, 3.098, 22.224], [4.027, 4.469, 23.699], [3.765, 0.62, 19.705], [4.168, 2.274, 18.407], [6.731, 9.918, 16.072], [7.278, 8.076, 16.538], [7.63, 4.096, 15.954], [3.149, 8.985, 13.382], [8.847, 6.163, 14.535], [0.526, 4.468, 23.696], [9.276, 7.234, 21.93], [7.744, 5.956, 19.981], [7.529, 6.912, 23.749], [7.55, 8.918, 19.776], [7.526, 3.102, 22.222], [2.276, 7.231, 21.936], [9.719, 8.435, 18.003], [4.024, 8.35, 22.226], [9.324, 4.727, 19.535], [7.526, 9.72, 23.697], [0.524, 9.718, 23.693], [8.836, 1.058, 19.018], [2.276, 1.981, 21.935], [7.537, 3.413, 19.999], [4.041, 8.534, 20.11], [4.023, 6.911, 23.754], [5.96, 4.824, 19.669], [9.277, 1.984, 21.935], [3.187, 0.788, 17.249], [4.142, 3.496, 20.078], [0.416, 2.127, 18.311], [4.025, 3.102, 22.224], [2.745, 7.243, 14.027], [2.194, 8.341, 18.145], [2.321, 9.667, 19.671], [2.275, 5.762, 23.328], [5.775, 4.517, 21.741], [4.025, 1.661, 23.75], [4.027, 9.72, 23.699], [5.505, 9.932, 19.596], [7.524, 1.663, 23.748], [9.273, 9.762, 21.739], [0.573, 8.609, 20.228], [4.086, 7.24, 17.667], [9.276, 4.511, 21.738], [0.525, 1.659, 23.754], [0.378, 3.234, 20.118], [5.663, 4.322, 15.79], [2.665, 7.429, 16.005], [9.275, 5.764, 23.322], [2.524, 1.063, 14.33], [0.526, 8.348, 22.221], [2.278, 4.51, 21.743], [3.794, 1.068, 15.61], [2.132, 4.646, 19.627], [0.788, 7.837, 16.895], [9.348, 3.381, 17.908], [4.435, 2.733, 16.095], [8.748, 5.773, 17.677], [6.016, 1.307, 19.061], [10.215, 3.765, 14.633], [0.373, 6.11, 16.39], [10.076, 0.172, 15.2], [7.557, 2.163, 18.3], [2.849, 0.127, 12.809], [3.33, 5.795, 18.902], [9.661, 6.893, 13.013], [8.376, 10.185, 15.015], [4.784, 5.967, 16.28], [9.27, 4.949, 15.858], [0.895, 7.059, 13.397], [9.759, 5.865, 11.563], [2.21, 3.184, 18.29], [0.777, 0.426, 19.295], [5.097, 10.405, 15.12], [7.172, 1.222, 16.845], [0.482, 9.015, 15.508], [5.807, 6.579, 18.622]]}, "structure_after_r2SCAN": {"cell_angstrom": [10.5, 10.5, 29.0], "elements": "O O O O Si O O Si O Si O Si O O O O O Si Si O O Si Si Si O Si O O O Si O O O Si Si O O O Si O Si O O Si O Si O O Si O O O O O Si O O O O O O Si O Si Si O O O Si O O Si O O Hf O O O O O Hf O Hf Hf O O O Hf Hf O Hf Hf O O Hf Hf O O O O O O O O O Hf O O Hf Hf O O O O O O O Hf O O O Hf Hf Hf O Hf Hf O O O Hf O O O Hf O O O Hf O Hf O Hf O Ti Ti Ta O O O O O O Ti Ti Ti O Ti O O Ta O O O O O O O O", "tags": "1110101011001110101010100111111101010000011100000000000110011100111100011122121222121121222221111111221212212122121121211121112222122112211121221111111111111111111111111", "positions_angstrom": [[2.726, 4.963, 11.335], [7.665, 7.978, 9.87], [9.465, 0.333, 11.356], [5.884, 2.443, 5.518], [10.58, 2.737, 13.274], [0.564, 1.267, 5.433], [7.116, 1.348, 12.018], [8.22, 1.629, 8.318], [9.068, 5.951, 9.059], [4.027, 5.385, 10.447], [4.979, 0.571, 7.283], [3.121, 4.092, 7.701], [6.343, 9.372, 11.644], [0.291, 9.254, 9.69], [6.218, 4.624, 13.76], [8.508, 2.124, 5.278], [8.747, 8.321, 12.305], [9.2, 8.319, 5.895], [1.359, 8.247, 9.022], [8.0, 7.351, 5.289], [5.592, 0.805, 9.918], [5.835, 0.018, 8.536], [7.356, 8.11, 11.481], [1.862, 1.843, 8.795], [3.276, 1.653, 5.649], [4.226, 7.96, 9.014], [8.38, 2.127, 9.838], [3.537, 4.934, 8.99], [0.56, 4.241, 10.029], [10.346, 5.709, 10.017], [9.251, 2.817, 12.328], [1.012, 6.772, 9.592], [7.012, 6.582, 7.566], [5.687, 5.605, 12.608], [3.934, 6.487, 6.188], [2.861, 8.724, 9.432], [9.583, 1.3, 7.515], [5.411, 6.386, 5.493], [4.66, 1.943, 6.468], [0.157, 7.94, 5.246], [6.974, 6.236, 5.965], [1.614, 10.449, 11.652], [2.686, 2.537, 10.073], [8.563, 1.686, 11.389], [1.915, 0.639, 7.703], [9.534, 1.0, 5.911], [1.792, 3.168, 7.833], [2.84, 7.321, 5.328], [8.152, 7.243, 8.526], [7.395, 0.229, 8.13], [2.162, 9.77, 5.442], [4.149, 7.168, 7.629], [7.429, 4.682, 5.646], [3.195, 5.057, 6.413], [1.643, 8.293, 5.825], [4.547, 0.81, 12.239], [4.458, 6.942, 10.247], [9.048, 9.944, 5.644], [7.467, 2.858, 7.56], [6.73, 6.771, 12.15], [5.294, 4.766, 11.245], [5.904, 0.432, 11.471], [4.41, 3.12, 7.557], [1.981, 0.748, 6.058], [1.815, 3.682, 10.922], [0.591, 1.366, 9.68], [5.436, 8.991, 8.794], [1.36, 3.046, 12.33], [7.337, 3.072, 5.952], [9.196, 7.953, 7.498], [1.437, 8.235, 7.422], [0.379, 0.072, 10.626], [4.322, 6.299, 13.17], [1.23, 5.879, 19.093], [2.928, 0.73, 23.145], [1.176, 7.129, 23.569], [10.745, 1.218, 13.765], [2.932, 9.977, 21.561], [5.854, 9.358, 17.646], [6.429, 9.984, 21.557], [9.927, 0.731, 23.143], [6.429, 7.457, 21.758], [10.168, 9.948, 19.46], [6.428, 0.734, 23.142], [6.371, 3.822, 17.866], [11.025, 1.113, 16.596], [6.428, 2.207, 21.752], [8.256, 7.512, 18.193], [8.179, 8.571, 22.041], [8.179, 4.688, 23.514], [6.428, 5.983, 23.146], [1.18, 3.316, 22.043], [4.68, 4.688, 23.518], [4.468, 0.851, 19.703], [4.763, 2.421, 18.364], [7.168, 9.97, 15.961], [7.745, 8.141, 16.439], [8.059, 4.08, 15.876], [3.412, 9.068, 13.343], [9.182, 6.182, 14.504], [1.178, 4.686, 23.514], [9.929, 7.452, 21.748], [8.376, 6.15, 19.868], [8.182, 7.131, 23.568], [8.167, 9.115, 19.657], [8.179, 3.321, 22.04], [2.928, 7.449, 21.755], [10.274, 8.517, 17.916], [4.677, 8.569, 22.045], [9.921, 4.894, 19.356], [8.179, 9.938, 23.516], [1.177, 9.936, 23.512], [9.427, 1.244, 18.843], [2.928, 2.199, 21.753], [8.192, 3.601, 19.781], [4.658, 8.767, 19.926], [4.676, 7.129, 23.573], [6.596, 4.994, 19.506], [9.93, 2.202, 21.753], [3.5, 0.826, 17.401], [4.778, 3.718, 19.932], [1.082, 2.283, 18.131], [4.678, 3.32, 22.043], [2.891, 7.329, 13.944], [2.817, 8.514, 17.966], [2.973, 9.945, 19.421], [2.928, 5.98, 23.146], [6.428, 4.735, 21.559], [4.678, 1.879, 23.569], [4.68, 9.938, 23.518], [6.166, 10.127, 19.472], [8.177, 1.881, 23.566], [9.926, 9.98, 21.558], [1.252, 8.841, 20.032], [4.684, 7.378, 17.532], [9.929, 4.729, 21.557], [1.178, 1.878, 23.572], [1.004, 3.476, 19.92], [6.093, 4.322, 15.718], [3.157, 7.337, 15.914], [9.928, 5.982, 23.14], [2.787, 1.032, 14.482], [1.179, 8.566, 22.04], [2.931, 4.728, 21.562], [4.117, 1.034, 15.698], [2.689, 4.853, 19.453], [1.347, 7.798, 16.884], [10.038, 3.554, 17.658], [4.886, 2.677, 16.122], [9.193, 5.864, 17.551], [6.653, 1.492, 18.895], [10.559, 3.74, 14.558], [0.845, 6.12, 16.227], [10.602, 0.116, 15.186], [8.17, 2.298, 18.057], [2.971, 0.2, 12.848], [3.88, 5.997, 18.757], [9.811, 6.976, 12.948], [8.929, 10.1, 15.009], [5.389, 6.027, 16.247], [9.712, 4.96, 15.799], [1.055, 7.254, 13.208], [9.832, 5.867, 11.553], [2.834, 3.399, 18.148], [1.359, 0.701, 19.301], [5.439, 10.446, 15.122], [7.744, 1.263, 16.676], [1.075, 8.961, 15.475], [6.37, 6.79, 18.584]]}, "run_times": ["melt and quench of 2 cells with the learned potential PET-MAD, 64 runs (169 atoms): 2,321 to 8,262 s each on 4 vCPUs (AMD EPYC, Intel Xeon).", "r²SCAN relaxation, 128 runs (169 atoms): 108 to 1,834 s each on 16 vCPUs (AMD EPYC, Intel Xeon).", "HSE06 single point, 4 runs (169 atoms): 456 to 996 s each on 16 vCPUs (AMD EPYC, Intel Xeon)."]}